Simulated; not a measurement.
{"formula": "CrMnB", "space_group": "C2/m", "property": "magnetic moments under pressure", "method": {"name": "r²SCAN, from cells of slightly less and more volume with the shape and atoms relaxed, at 0 K", "program": "dft", "known_error": "In our tests of r²SCAN on three strongly magnetic metals, the net moment's fall with pressure was within 12% of the measured one in two of them, but three times too small in YFe₂, and in 29 crystals whose d ln m/d ln V was 1 or more, another meta-GGA found no magnetic order in half, and typically differed by a factor of two in the rest."}, "notes": ["r²SCAN can give V, Cr or Mn moments that are too large, or that the real metal lacks, and may then make it far too soft. In one test, on ten metals in which a third or more of the atoms were of those elements and had at least 1 μB, three bulk moduli were 24 to 43% below the measured ones, and the rest within 18%.", "The remaining notes are on the crystal's structure and ground state.", "r²SCAN puts the magnetic metals Cr, Fe and Co too low in energy beside many of their compounds, so one that has been made can seem unstable, most of all where that element is among its competing phases.", "r²SCAN can give a metal moments that are too large, or that the real one lacks, and can choose the wrong order."], "values": {"log_moment_slope_with_log_volume": 3.19, "hydrostatic_bulk_modulus_GPa": 171}, "structure": {"cell": {"a": 7.221, "b": 4.281, "c": 5.148, "beta": 134.39}, "sites": [["Cr", "4i", 0.1611, 0, 0.4905], ["Mn", "4i", 0.3277, 0, 0.1684], ["B", "4g", 0, 0.278, 0]], "relaxed_in": "r²SCAN", "starting_structure": "a calculated one, made by putting other elements into a structure from the Materials Project or the Crystallography Open Database and relaxing it with the learned potential PET-OMat"}, "ground_state": {"method": "r²SCAN", "program": "dft", "energy_above_hull_meV_per_atom": 63, "magnetic_order": "antiferromagnetic"}, "notes_on_the_results": {"notes": ["With 2% less and more volume (steps of 0.02 in ln V), and the shape and atoms relaxed, in the same magnetic order, the pressure changes by +3.63 and −3.19 GPa, which is a bulk modulus of 171 GPa. Each 1% of volume changes a by 0.30%, b by 0.43% and c by 0.27%, and the angles too.", "The integral of the spin density's size, which is 1.38 μB per atom, changes by −6.48% when squeezed and by +6.26% when stretched, so d ln m/d ln V is 3.19.", "The remaining notes are on the crystal's structure and ground state.", "The crystal's relaxation began in space group Fmmm with 6 atoms in the primitive cell, and didn't keep that symmetry."]}, "run_times": {"this_property": ["r²SCAN relaxation in a fixed cell, 7 runs (12 atoms, 768 k-points, spin-polarised): from 26 s (2 steps) to 47 s (5 steps) on 16 vCPUs (AMD EPYC), summing to 4.1 min."]}}